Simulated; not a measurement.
{"material": "amorphous As₈Te₆₀S₃₂", "nominal_atomic_percent": {"As": 8.0, "S": 32.0, "Te": 60.0}, "how_its_cells_were_made": "A learned potential (a NEP) cooled 6 melts of about 100 atoms (starting temperature 1200 K) at 0.7 K/ps, under 0.3 GPa, and another, PET-MAD, annealed them. VASP, in r²SCAN+rVV10 without spin, then relaxed each glass's atoms and volume at 0 K. The melts were cooled under a load, which was chosen to bring six trial glasses near their measured densities. So fast a quench leaves more disorder than a real glass has, and the composition may really crystallise or unmix.", "cell": "Number 4 of 6. One cell's values scatter about the glass's.", "atoms_in_the_cell": {"As": 8, "S": 32, "Te": 60}, "structure": {"method": "A learned potential's quench, last relaxed in r²SCAN+rVV10 by our DFT code.", "cubic_cell_side_angstrom": 14.768, "positions_angstrom": {"As": [[3.67, 2.84, 13.76], [7.86, 4.58, 5.56], [14.41, 3.44, 12.38], [3.21, 10.92, 9.74], [10.41, 10.5, 4.06], [13.03, 6.51, 10.93], [6.41, 10.79, 7.89], [10.91, 6.3, 6.03]], "S": [[13.11, 9.17, 5.92], [12.05, 10.88, 5.63], [7.52, 3.44, 3.61], [1.75, 9.39, 10.68], [10.09, 4.17, 5.91], [13.18, 2.98, 14.2], [4.71, 5.76, 14.46], [11.75, 6.89, 9.06], [0.25, 5.48, 13.16], [10.9, 6.92, 3.84], [3.02, 0.74, 4.63], [4.85, 5.34, 6.13], [4.19, 0.74, 14.04], [8.01, 10.23, 6.33], [7.04, 13.01, 7.96], [11.61, 10.79, 2.1], [12.47, 10.16, 9.17], [0.22, 6.37, 9.77], [13.61, 0.46, 12.59], [10.33, 12.12, 11.16], [12.88, 4.23, 10.78], [13.06, 5.52, 6.06], [2.44, 3.2, 0.96], [7.36, 3.03, 7.13], [5.51, 3.91, 14.68], [6.54, 0.19, 4.89], [8.86, 0.44, 1.96], [9.68, 12.56, 4.48], [2.21, 12.75, 10.53], [2.41, 10.64, 7.59], [7.35, 10.09, 9.78], [4.66, 10.14, 4.21]], "Te": [[3.04, 13.2, 4.16], [10.01, 10.72, 9.12], [1.48, 0.69, 7.32], [2.01, 9.11, 14.11], [0.79, 8.49, 8.66], [8.29, 5.03, 10.45], [13.96, 11.9, 12.66], [10.02, 11.83, 0.54], [1.28, 5.17, 4.43], [8.2, 12.27, 12.38], [2.92, 6.78, 7.44], [12.83, 9.48, 12.34], [9.84, 0.93, 5.73], [0.11, 12.21, 1.76], [6.74, 1.24, 10.26], [5.72, 12.45, 4.49], [8.85, 9.73, 13.85], [4.59, 6.77, 11.38], [5.45, 1.96, 3.79], [4.92, 7.98, 8.92], [8.49, 7.57, 3.44], [14.72, 0.54, 9.72], [5.77, 9.5, 2.16], [0.34, 9.43, 4.5], [9.69, 7.97, 9.69], [6.39, 12.31, 1.47], [7.49, 7.84, 6.0], [11.44, 14.3, 3.86], [11.02, 3.89, 2.18], [7.96, 1.57, 12.73], [12.12, 13.66, 13.82], [5.19, 3.8, 10.47], [0.83, 0.05, 1.27], [4.33, 14.18, 10.69], [6.54, 0.64, 1.06], [12.23, 1.56, 9.15], [7.59, 6.64, 12.66], [1.23, 0.24, 13.36], [4.93, 9.59, 13.17], [10.07, 5.77, 13.89], [14.7, 7.17, 3.02], [5.1, 12.25, 13.65], [2.54, 3.09, 10.29], [13.92, 14.73, 5.49], [13.08, 2.29, 3.28], [2.38, 10.63, 1.65], [4.87, 14.08, 7.95], [4.91, 3.01, 6.76], [0.55, 12.27, 6.86], [3.89, 5.56, 3.56], [2.53, 5.6, 0.99], [13.09, 3.06, 6.0], [13.33, 5.37, 0.22], [1.72, 3.49, 7.66], [10.47, 14.49, 8.04], [13.88, 8.46, 14.72], [10.46, 7.92, 0.75], [13.72, 12.22, 9.18], [10.31, 1.73, 0.53], [9.94, 3.17, 11.58]]}}, "density": {"method": "The volume that VASP's r²SCAN+rVV10 gave after the learned potential's quench.", "known_error": "It was about 4% under the measured density in 32 chalcogenide glasses and films.", "g_per_cm3": 4.79}, "thermal_conductivity": {"method": "Calculated by the harmonic theory of Allen and Feldman, in r²SCAN+rVV10 without spin, by our plane-wave PAW DFT code. That relaxed the cell's atoms again at its volume, to 0.003 eV/Å, and found its force constants by perturbation theory, at 300 eV and Γ. They were interpolated to 4×4×4 wavevectors. The long-ranged forces of the Born charges are left out in this cell, where the filled and empty levels at that k-point, which may be a defect's, lie within 0.5 eV, and the levels there are smeared by 0.05 eV. A mode's diffusivity sums its couplings to the others by the heat flux, and we gave that sum's delta function a Gaussian's standard deviation of 0.33 meV, which is four spacings of the lower half of the modes. The modes have Bose–Einstein statistics, and the structure is frozen at every temperature. Anharmonicity, the long free paths of sound waves, any electrons' heat and a film's interfaces are left out.", "known_error": "It usually reads low, and it failed its check on changes. For about 35 chalcogenide glasses and films at room temperature, it gave a median of about 0.75 of the measured value, and 0.6 to 1.15 for eight in ten. Most bulk selenides read about 0.7, as did Ge₂Sb₂Te₅, the best-measured film, while one laboratory's films and two Te-rich glasses mostly read high. It followed the changes among bulk Ge–Ga–Se glasses, but among like tellurides it did worse than assuming none. Other temperatures are unchecked, and many such glasses soften or crystallise below 600 K.", "at_300_k_w_per_m_k": 0.148, "along_x_y_and_z_at_300_k_w_per_m_k": [0.146, 0.168, 0.129], "by_temperature_w_per_m_k": {"100 K": 0.137, "150 K": 0.143, "200 K": 0.146, "250 K": 0.147, "300 K": 0.148, "400 K": 0.148, "500 K": 0.149, "600 K": 0.149}}, "run_times": ["r²SCAN+rVV10 relaxation, perturbation theory and Allen–Feldman sums in our DFT code (100 atoms): 921 s on 16 vCPUs (AMD EPYC)."]}